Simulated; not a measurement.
{"formula": "C24H42As2Br2Pd", "space_group": "P-1", "property": "effective masses", "method": {"name": "r²SCAN+rVV10 without spin–orbit coupling or phonons, as the bare bands' conductivity masses, averaged over each edge's carriers at 300 K", "program": "The DFT code and BoltzTraP2 26.3.1"}, "notes": ["A carrier's mass is the harmonic mean over directions.", "The distance to the next band is the least at one k-point, among the states within 0.1 eV of the edge.", "A density-of-states mass gives the effective density of states at 300 K, and can lie under the conductivity mass where a band isn't parabolic.", "Values are capped at 50 mₑ. A heavier mass is only rough, and the interpolation's noise can make it far too light.", "Coordinates of k are in the reciprocal axes of the conventional cell.", "The remaining notes are on the crystal's structure and ground state.", "In a crystal of molecules, the gap in r²SCAN+rVV10 was typically 35 to 45% narrower than by G₀W₀ in our tests."], "caution": "Some of these results are doubtful; see the notes after them.", "values": {"electron_mass_mₑ": 2.5, "electron_masses_by_direction_mₑ": {"at 23° from [110]": 1.2, "at 21° from b": 3.5, "at 5° from the normal to the ab plane": 10}, "electron_density_of_states_mass_mₑ": 2.6, "effective_density_of_conduction_states_at_300_K_per_cm3": 1.1e+20, "conduction_bottom_at": "Γ", "distance_to_the_next_conduction_band_eV": 1.9, "hole_mass_mₑ": 11, "hole_masses_by_direction_mₑ": {"at 18° from b": 6.3, "at 18° from the normal to the ab plane": 12, "at 6° from a": "over 50"}, "hole_density_of_states_mass_mₑ": 7.1, "effective_density_of_valence_states_at_300_K_per_cm3": 4.8e+20, "valence_top_at": "zone-boundary point k = (0.5, 0.5, −0.5)", "distance_to_the_next_valence_band_eV": 0.15}, "structure": {"cell": {"a": 8.825, "b": 9.1, "c": 9.295, "alpha": 110.09, "beta": 103.93, "gamma": 95.47}, "sites": [["Pd", "1a", 0, 0, 0], ["C", "2i", 0.0864, 0.7472, 0.6178], ["C", "2i", 0.1343, 0.1938, 0.7364], ["C", "2i", 0.1622, 0.4667, 0.1507], ["C", "2i", 0.2491, 0.8422, 0.6547], ["C", "2i", 0.2498, 0.4701, 0.7857], ["C", "2i", 0.2597, 0.3159, 0.7361], ["C", "2i", 0.2831, 0.3781, 0.2061], ["C", "2i", 0.3233, 0.8328, 0.5434], ["C", "2i", 0.3269, 0.9509, 0.825], ["C", "2i", 0.3247, 0.3822, 0.3554], ["C", "2i", 0.3567, 0.2829, 0.0849], ["C", "2i", 0.3944, 0.2581, 0.676], ["As", "2i", 0.1985, 0.1084, 0.9066], ["H", "2i", -0.0019, 0.824, 0.6337], ["H", "2i", 0.045, 0.6594, 0.4953], ["H", "2i", 0.0271, 0.2393, 0.7523], ["H", "2i", 0.0638, 0.3856, 0.0479], ["H", "2i", 0.0849, 0.6857, 0.7002], ["H", "2i", 0.101, 0.0878, 0.6253], ["H", "2i", 0.1118, 0.5275, 0.246], ["H", "2i", 0.1531, 0.512, 0.8306], ["H", "2i", 0.2145, 0.5556, 0.1125], ["H", "2i", 0.2697, 0.7541, 0.4193], ["H", "2i", 0.2722, 0.451, 0.4447], ["H", "2i", 0.3382, 0.558, 0.7807], ["H", "2i", 0.3491, 0.1634, 0.5566], ["H", "2i", 0.3346, 0.8863, 0.9056], ["H", "2i", 0.4132, 0.3174, 0.3923], ["H", "2i", 0.4406, 0.9042, 0.5741], ["H", "2i", 0.4096, 0.3554, 0.03], ["H", "2i", 0.4456, 0.0138, 0.8421], ["H", "2i", 0.4458, 0.226, 0.1372], ["H", "2i", 0.466, 0.2067, 0.7532], ["H", "2i", 0.473, 0.3549, 0.6707], ["Br", "2i", 0.2136, 0.9205, 0.1636]], "relaxed_in": "r²SCAN+rVV10", "starting_structure": "a measured one from the Crystallography Open Database"}, "ground_state": {"method": "r²SCAN+rVV10", "program": "dft", "energy_above_hull_meV_per_atom": 127, "magnetic_order": "none"}, "notes_on_the_results": {"notes": ["Holes, whose edge lies at the zone-boundary point k = (0.5, 0.5, −0.5): 6.28 mₑ at 18° from b, 11.6 at 18° from the normal to the ab plane and 54 at 6° from a, with a harmonic mean of 11.4. Their density-of-states mass, with all bands and valleys, is 7.13 mₑ. At the edge's own wavevector, the next band lies 0.22 eV lower. Among the states within 0.1 eV of the edge, that vertical distance falls to about 0.15 eV.", "The remaining notes are on the crystal's structure and ground state.", "Its volume ends 7% smaller than in the measured structure from which it began. The calculation leaves out thermal and zero-point expansion."], "on_the_method": {"known_error": "We have no test on crystals of molecules or on bands as narrow as its holes', whose masses depend strongly on the functional, and whose real carriers often hop as small polarons."}}, "run_times": {"this_property": ["r²SCAN+rVV10 single point with band energies, 5 runs (71 atoms, 18 k-points): from 19 s (bands at 50 k-points) to 80 s (bands at 320 k-points) on 16 vCPUs (AMD EPYC), summing to 3.8 min.", "BoltzTraP2, band interpolation and Boltzmann transport (71 atoms, 6 bands, 503 irreducible k-points): 5 s on 4 vCPUs (AMD EPYC).", "Together these used 61 vCPU-minutes."]}}